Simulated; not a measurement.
{"formula": "LiCa7Ge3H3", "space_group": "Pnma", "property": "point defect", "of": {"defect": "Mg on Li's site"}, "method": {"name": "HSE06 supercell at one k-point, with the atoms held where r²SCAN left them after a search in PBEsol, and corrected for its size", "program": "VASP 6.6.1, with our DFT code for the band gap and the permittivities, and pydefect 0.10.1 for the correction"}, "notes": ["Charges from +1 to −1 were calculated, in a supercell of 112 atoms whose images lie 13.1 Å apart. There, at one mean-value k-point, away from Γ, VASP relaxed ten defect structures with PBEsol, and then, with r²SCAN, the best at each charge that the defect held. A relaxation stops, often at its first step in the second functional, once it is predicted to gain under 4 meV more in the first or 8 meV in the second, and that gain is counted. One that runs out of steps may have up to 50 meV left. The size correction (after Kumagai and Oba) uses a static permittivity of 21 to 31 by axis.", "Only the nearest neighbours are listed, so longer bonds may be left out."], "caution": "Some of these results are doubtful; see the notes after them.", "structure": {"cell": {"a": 9.822, "b": 13.714, "c": 8.727}, "sites": [["Li", "4c", 0.135, 0.25, 0.2443], ["Ca", "4c", 0.3838, 0.25, 0.8047], ["Ca", "8d", 0.0892, 0.1101, 0.945], ["Ca", "8d", 0.1135, 0.6105, 0.6698], ["Ca", "8d", 0.1847, 0.119, 0.5457], ["Ge", "4c", 0.3929, 0.25, 0.4235], ["Ge", "8d", 0.1317, 0.5251, 0.2875], ["H", "4c", 0.0234, 0.25, 0.4597], ["H", "4c", 0.1334, 0.25, 0.748], ["H", "4c", 0.2479, 0.25, 0.0408]], "relaxed_in": "r²SCAN", "starting_structure": "a calculated one from the Materials Project"}, "values": {"host_band_gap_eV": 1.24, "stable_charges": [1, 0], "transition_levels": [{"charges": "+1/0", "above_valence_band_eV": null, "below_conduction_band_eV": null}]}, "ground_state": {"method": "r²SCAN", "program": "our DFT code", "energy_above_hull_meV_per_atom": 0, "magnetic_order": "none"}, "notes_on_the_results": {"notes": ["VASP then ran HSE06 on two of the defect's structures and on the perfect cell, with the atoms held. Those are the states that were stable in r²SCAN or might become so, and the hybrid hasn't tested any other charge. The valence-band top is the perfect cell's highest level, moved by r²SCAN's step from its k-point to the true top, and the gap of 1.2 eV is HSE06's by our DFT code.", "A carrier is widely spread in the hybrid. In so small a cell its exchange with itself and the size correction then make its level too deep, so that isn't settled.", "As the Fermi level rises through the gap, the defect's charge goes from +1 to 0. (+1/0) isn't settled, and came out 1.14 eV above the valence-band top and 0.10 eV below the conduction-band bottom. No negative state was found to be stable in the gap.", "Counting from the valence-band top, the study from r²SCAN's energies, in the same gap, has (+1/0) shallow, about 0.012 eV from the conduction-band bottom by a hydrogen-like model.", "At a charge of +1, it has 2 H at 2.09 to 2.11 Å and 2 Ge at 2.76 to 2.87 Å, where Li had 2 H at 2.09 to 2.18 Å and 2 Ge at 2.79 to 2.98 Å. At a charge of 0, with one unpaired electron, it has 2 H at 2.12 to 2.16 Å and 2 Ge at 2.79 to 2.90 Å, where Li had 2 H at 2.09 to 2.18 Å and 2 Ge at 2.79 to 2.98 Å.", "At a charge of 0 a carrier has a wide orbital, which in so small a cell gains up to 0.06 eV too much by exchange with itself, so it may be bound that much less.", "At a charge of −1 the extra electrons spread widely from each of the search's usual starting structures that settled in PBEsol, whose conduction band lies too low. So four distorted starting structures were relaxed again at a k-point where that band lies 0.13 eV higher. None gave a settled structure with those electrons localised in the gap. A DX centre isn't ruled out.", "The remaining notes are on the crystal's structure and ground state.", "At its size, the gap in r²SCAN is typically 20 to 40% too narrow, by our tests, and can be under half the real one."], "on_the_method": {"known_error": "Twenty donors' levels were 0.13 eV from measured ones on average, but the eight deeper than 0.1 eV were 0.3 off and the worst 1.2."}}, "run_times": {"this_property": ["Our DFT code, r²SCAN single point (56 atoms, 8 k-points): 48 s on 4 vCPUs (Intel Xeon).", "Our DFT code, HSE06 single point with band energies (56 atoms, 4 k-points, bands at 1 k-point): 3.8 min on 32 vCPUs (Intel Xeon).", "Our DFT code, r²SCAN single point with band energies (56 atoms, 24 k-points, bands at 4 k-points): 18 s on 16 vCPUs (AMD EPYC).", "Our DFT code, r²SCAN DFPT Γ-point phonons, permittivity and Born charges with their ground state (56 atoms, 24 k-points, further k-points of its own for the field's response): 9.5 min on 16 vCPUs (AMD EPYC).", "pydefect, finite-size charge corrections, 10 runs: 2 s each on 4 vCPUs, summing to 20 s.", "Its runs, timed or not, include those on the perfect crystal, and the semilocal search for the defect's structures."]}}